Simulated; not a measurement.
{"formula": "C15H14BrNO", "space_group": "P-1", "property": "electric field gradients and quadrupole couplings", "method": {"name": "r²SCAN+rVV10", "program": "dft", "known_error": "In our tests on 74 crystals, 83 quadrupole couplings of various elements lay typically 10% from the measured ones, and within 25% four times in five, though small ones can be far off."}, "notes": ["The gradients are for atoms at rest. Vzz is the tensor's principal value of largest size. A coupling is the size of eQVzz/h, for the isotope's tabulated quadrupole moment Q (Stone, IAEA, INDC(NDS)-0833, 2021). A site's number counts its element's sites in the structure's order.", "Our tests had no ²H, and no ¹⁴N in a molecule. Where water or a CH₃, NH₃ or NH₄ group turns, a measured coupling is an average, and can be far smaller.", "The remaining notes are on the crystal's structure and ground state.", "In a crystal of molecules, the gap in r²SCAN+rVV10 was typically 35 to 45% narrower than by G₀W₀ in our tests."], "caution": "Some of these results are doubtful; see the notes after them.", "structure": {"cell": {"a": 6.239, "b": 10.245, "c": 10.631, "alpha": 66.91, "beta": 78.52, "gamma": 86.19}, "sites": [["C", "2i", 0.032, 0.1117, 0.3114], ["C", "2i", 0.0316, -0.0104, 0.1592], ["C", "2i", 0.07, 0.9822, 0.7251], ["C", "2i", 0.2307, 0.1762, 0.2329], ["C", "2i", 0.1974, 0.4588, 0.3533], ["C", "2i", 0.2189, 0.2974, 0.6025], ["C", "2i", 0.2306, 0.0539, 0.0808], ["C", "2i", 0.289, 0.0484, 0.6413], ["C", "2i", 0.3311, 0.1474, 0.1174], ["C", "2i", 0.2964, 0.5261, 0.2146], ["C", "2i", 0.319, 0.3719, 0.4507], ["C", "2i", 0.363, 0.5837, 0.7348], ["C", "2i", 0.4342, 0.7947, 0.3588], ["C", "2i", 0.4592, 0.6496, 0.5945], ["C", "2i", 0.4838, 0.4941, 0.8304], ["H", "2i", 0.0446, 0.0849, 0.868], ["H", "2i", 0.024, 0.4701, 0.387], ["H", "2i", 0.0458, 0.865, 0.599], ["H", "2i", 0.0482, 0.2686, 0.6149], ["H", "2i", 0.2209, 0.3671, 0.6584], ["H", "2i", 0.1928, 0.6037, 0.7684], ["H", "2i", 0.3088, 0.2482, 0.2625], ["H", "2i", 0.3079, 0.03, -0.0085], ["H", "2i", 0.2912, 0.0747, 0.53], ["H", "2i", 0.3381, 0.8877, 0.3136], ["H", "2i", 0.4064, 0.4424, 0.9386], ["H", "2i", 0.4173, 0.9699, 0.6703], ["H", "2i", 0.4133, 0.7134, 0.3193], ["H", "2i", 0.4882, 0.1955, 0.0582], ["O", "2i", 0.332, 0.737, 0.5075], ["N", "2i", 0.3416, 0.1705, 0.6682], ["Br", "2i", 0.1263, 0.6447, 0.0831]], "relaxed_in": "r²SCAN+rVV10", "starting_structure": "a measured one from the Crystallography Open Database"}, "values": {"sites": {"C1": {"Vzz_1e21_V_per_m2": 2.9, "asymmetry": 0.08}, "C2": {"Vzz_1e21_V_per_m2": 3.01, "asymmetry": 0.08}, "C3": {"Vzz_1e21_V_per_m2": 2.9, "asymmetry": 0.41}, "C4": {"Vzz_1e21_V_per_m2": 3.12, "asymmetry": 0.07}, "C5": {"Vzz_1e21_V_per_m2": 2.27, "asymmetry": 0.12}, "C6": {"Vzz_1e21_V_per_m2": 2.09, "asymmetry": 0.6}, "C7": {"Vzz_1e21_V_per_m2": 3.08, "asymmetry": 0.13}, "C8": {"Vzz_1e21_V_per_m2": 2.25, "asymmetry": 0.4}, "C9": {"Vzz_1e21_V_per_m2": 2.97, "asymmetry": 0.11}, "C10": {"Vzz_1e21_V_per_m2": 3.15, "asymmetry": 0.99}, "C11": {"Vzz_1e21_V_per_m2": 1.98, "asymmetry": 0.13}, "C12": {"Vzz_1e21_V_per_m2": 2.27, "asymmetry": 0.13}, "C13": {"Vzz_1e21_V_per_m2": 4.44, "asymmetry": 0.68}, "C14": {"Vzz_1e21_V_per_m2": -3.31, "asymmetry": 0.11}, "C15": {"Vzz_1e21_V_per_m2": 2.58, "asymmetry": 0.2}, "H1": {"Vzz_1e21_V_per_m2": 2.87, "asymmetry": 0.04, "isotope": "2H", "quadrupole_coupling_size_MHz": 0.198, "highest_NQR_line_MHz": 0.151}, "H2": {"Vzz_1e21_V_per_m2": 2.88, "asymmetry": 0.08, "isotope": "2H", "quadrupole_coupling_size_MHz": 0.199, "highest_NQR_line_MHz": 0.153}, "H3": {"Vzz_1e21_V_per_m2": 2.79, "asymmetry": 0.07, "isotope": "2H", "quadrupole_coupling_size_MHz": 0.193, "highest_NQR_line_MHz": 0.148}, "H4": {"Vzz_1e21_V_per_m2": 2.69, "asymmetry": 0.06, "isotope": "2H", "quadrupole_coupling_size_MHz": 0.186, "highest_NQR_line_MHz": 0.142}, "H5": {"Vzz_1e21_V_per_m2": 2.64, "asymmetry": 0.06, "isotope": "2H", "quadrupole_coupling_size_MHz": 0.182, "highest_NQR_line_MHz": 0.139}, "H6": {"Vzz_1e21_V_per_m2": 2.86, "asymmetry": 0.06, "isotope": "2H", "quadrupole_coupling_size_MHz": 0.198, "highest_NQR_line_MHz": 0.152}, "H7": {"Vzz_1e21_V_per_m2": 2.88, "asymmetry": 0.05, "isotope": "2H", "quadrupole_coupling_size_MHz": 0.199, "highest_NQR_line_MHz": 0.152}, "H8": {"Vzz_1e21_V_per_m2": 2.85, "asymmetry": 0.06, "isotope": "2H", "quadrupole_coupling_size_MHz": 0.197, "highest_NQR_line_MHz": 0.151}, "H9": {"Vzz_1e21_V_per_m2": 2.57, "asymmetry": 0.06, "isotope": "2H", "quadrupole_coupling_size_MHz": 0.178, "highest_NQR_line_MHz": 0.136}, "H10": {"Vzz_1e21_V_per_m2": 2.7, "asymmetry": 0.05, "isotope": "2H", "quadrupole_coupling_size_MHz": 0.187, "highest_NQR_line_MHz": 0.143}, "H11": {"Vzz_1e21_V_per_m2": 2.87, "asymmetry": 0.06, "isotope": "2H", "quadrupole_coupling_size_MHz": 0.199, "highest_NQR_line_MHz": 0.152}, "H12": {"Vzz_1e21_V_per_m2": 2.66, "asymmetry": 0.07, "isotope": "2H", "quadrupole_coupling_size_MHz": 0.184, "highest_NQR_line_MHz": 0.141}, "H13": {"Vzz_1e21_V_per_m2": 2.61, "asymmetry": 0.04, "isotope": "2H", "quadrupole_coupling_size_MHz": 0.18, "highest_NQR_line_MHz": 0.137}, "H14": {"Vzz_1e21_V_per_m2": 2.84, "asymmetry": 0.06, "isotope": "2H", "quadrupole_coupling_size_MHz": 0.197, "highest_NQR_line_MHz": 0.15}, "O": {"Vzz_1e21_V_per_m2": 16.0, "asymmetry": 0.75, "isotope": "17O", "quadrupole_coupling_size_MHz": 9.89, "highest_NQR_line_MHz": 2.72}, "N": {"Vzz_1e21_V_per_m2": -11.5, "asymmetry": 0.07, "isotope": "14N", "quadrupole_coupling_size_MHz": 5.69, "highest_NQR_line_MHz": 4.36}, "Br": {"Vzz_1e21_V_per_m2": 74.3, "asymmetry": 0.08, "Vzz_axis": "towards a neighbouring C", "isotope": "79Br", "quadrupole_coupling_size_MHz": 555, "highest_NQR_line_MHz": 278}}}, "ground_state": {"method": "r²SCAN+rVV10", "program": "dft", "energy_above_hull_meV_per_atom": 234, "magnetic_order": "none"}, "notes_on_the_results": {"notes": ["By Löwdin's projections, Br's p orbital along the axis of Vzz holds 1.20 electrons, and the two across it 1.94 each on average. These counts move charge from anions to cations, so they compare only between sites with like neighbours, and to about 0.03 electron. In our tests such counts followed large changes of a gradient, but not always those of about 10%.", "Where the asymmetry is near 1, Vzz's sign and axis say little.", "The remaining notes are on the crystal's structure and ground state.", "Its volume ends 8% smaller than in the measured structure from which it began. The calculation leaves out thermal and zero-point expansion."]}, "run_times": {"this_property": ["r²SCAN+rVV10 single point with electric field gradients (64 atoms, 72 k-points): 14 s on 16 vCPUs (AMD EPYC).", "r²SCAN+rVV10 single point (64 atoms, 72 k-points): 26 s on 16 vCPUs (AMD EPYC).", "Together these used 11 vCPU-minutes."]}}